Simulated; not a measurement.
{"material": "P6₃/mmc Hf(0001) on R-3m Bi(01-12)", "family": "joints between two conductors", "design": {"substrate": "Bi", "film": "Hf", "fit": 1}, "method": "One abrupt interface between two stoichiometric slabs in vacuum, at 0 K, with the film strained to the substrate. Indices are on the axes of each space group's standard setting. Each crystal was relaxed beforehand in r²SCAN+rVV10 in VASP. The learned potential PET-MAD ranked its faces and endings, and with D3 chose the arrangement, and but for magnetic metals and some other magnets set the film's thinning and inner displacements and each slab's far face, which DFT holds as they are. r²SCAN+rVV10 in our DFT code (PAW, 480 eV, dipole correction) relaxed up to 6 Å on each side of the interface, and the same atoms of each slab alone, for up to three pairs of endings. The values are those of the pair with the highest work of separation less the cost of its two cuts, which is the potential's less what the bare slabs gain in DFT.", "check_against_measurements": {"summary": "The works were compared with published values for 30 pairs. The 6 pairs of solid elements, whose values rest on estimated surface energies, were 0.27 J/m² off (root mean square), but the 24 of a metal on a carbide, nitride or boride, mostly measured as liquid drops and then raised by 28% (the median by which the solid metals' calculated surface energies exceed their liquids' measured surface tensions), were 1.3 J/m² too high on average, and their differences hardly beat predicting none (1.15 against 1.26 J/m²). The work functions of 41 faces, nearly all of elements, were 0.31 eV off, and 0.11 eV too low on average. Works between other compounds, and the distance, are unchecked. About a fifth of the library was added after this comparison: most of its magnets, ordered alloys and semimetals, every crystal of over 24 atoms, and those with Pr, Nd or a noble gas.", "properties": {"work of separation": {"bar": "missed, with an error in a change of 1.18 J/m², against a bar of 0.45 and 1.44 for predicting no change", "least_change_taken_as_resolved": "1.45 J/m²"}, "contact potential": {"bar": "missed, with an error in a change of 0.41 eV, against a bar of 0.30 and 0.82 for predicting no change", "least_change_taken_as_resolved": "0.45 eV"}}}, "warnings": ["So thin a slab of Bi(01-12) tends to pair its four planes into two bilayers, and then lacks the bulk's interior.", "Nothing tests how far the two crystals would react in time, or whether this interface could be grown. Other faces, endings or oxygen contents can give very different values."], "caution": "Some of these results are doubtful; see the notes after them.", "substrate": {"formula": "Bi", "space_group": "R-3m", "lattice_lengths_A": [4.524, 4.524, 12.052], "face": "(01-12)", "cells_in_the_ending": 1, "outer_planes_before_relaxing": "Bi₂, Bi₂ at 3.4 Å", "bare_work_function_eV": 4.07}, "film": {"formula": "Hf", "space_group": "P6_3/mmc", "lattice_lengths_A": [3.183, 3.183, 5.022], "face": "(0001)", "cells_in_the_ending": 1, "outer_planes_before_relaxing": "Hf, Hf at 2.5 Å", "note": "The lattice lengths are the unstrained crystal's, and the bare levels the strained film's.", "bare_work_function_eV": 4.64}, "fit": "15 cells of Hf(0001) on 6 of Bi(01-12), with [11-20] along [01-1-1], in 130.1 Å² and 123 atoms; the film is strained by +0.4% and −1.5% in the plane and +0.2% along its normal", "values": {"work_of_separation_J_per_m2": 2.5, "shortest_distance_across_A": 3.03, "contact_potential_eV": 0.58}, "standard_errors": {"contact_potential_eV": 0.07}, "definitions": {"work_of_separation_J_per_m2": "The energy to part the interface into two relaxed slabs, with the film still strained.", "shortest_distance_across_A": "The shortest distance between an atom of the substrate and one of the film.", "contact_potential_eV": "The film's work function less the substrate's, on the bare faces that join.", "standard_errors": "Rough allowances for tied endings, a field in a slab, charge in r²SCAN's bands or a semimetal's gap on the k-mesh. They aren't statistical, and leave out the method's own error."}, "search": ["the learned potential PET-MAD, with D3's dispersion, relaxed 32 placings, and has a work of separation of 2.34 J/m² for this one", "Bi ends, before relaxing and in one cell of its face, in Bi₂, Bi₂ at 3.4 Å", "Hf ends, before relaxing and in one cell of its face, in Hf, Hf at 2.5 Å"], "other_endings": [], "bonding": "shortest distance across 3.03 Å (Hf–Bi, the film's atom first); contacts within 1.17 times their covalent radii and 0.7 Å of both atoms' shortest: Hf–Bi 28.4 per nm² at 3.03–3.71 Å", "structure": {"cell_A": [[0.0, 9.583, 0.0], [-13.571, -4.792, 0.0], [0.0, 0.0, 35.84]], "symbols": "Bi Bi Bi Bi Bi Bi Bi Bi Bi Bi Bi Bi Bi Bi Bi Bi Bi Bi Bi Bi Bi Bi Bi Bi Bi Bi Bi Bi Bi Bi Bi Bi Bi Bi Bi Bi Bi Bi Bi Bi Bi Bi Bi Bi Bi Bi Bi Bi Hf Hf Hf Hf Hf Hf Hf Hf Hf Hf Hf Hf Hf Hf Hf Hf Hf Hf Hf Hf Hf Hf Hf Hf Hf Hf Hf Hf Hf Hf Hf Hf Hf Hf Hf Hf Hf Hf Hf Hf Hf Hf Hf Hf Hf Hf Hf Hf Hf Hf Hf Hf Hf Hf Hf Hf Hf Hf Hf Hf Hf Hf Hf Hf Hf Hf Hf Hf Hf Hf Hf Hf Hf Hf Hf", "substrate_atoms": 48, "positions_from_the_learned_potential_A": [[-9.06, 3.03, 6.77], [-6.79, 0.26, 6.83], [-6.79, 0.55, 9.88], [-9.05, 2.61, 9.85], [-4.47, 2.99, 13.06], [-6.78, 0.16, 13.13], [-7.14, 0.0, 16.45], [-7.08, 3.19, 16.48], [-9.06, -1.76, 6.77], [-6.79, 5.05, 6.83], [-6.79, 5.34, 9.88], [-9.05, -2.18, 9.85], [-4.52, 7.74, 13.08], [-6.74, 4.98, 13.08], [-7.12, 6.42, 16.4], [-10.39, -1.56, 16.44], [-4.53, 3.03, 6.77], [-2.27, 0.26, 6.83], [-2.27, 0.55, 9.88], [-4.53, 2.61, 9.85], [-13.54, -1.86, 13.02], [-2.28, 0.18, 13.15], [-2.68, 0.02, 16.57], [-3.9, 3.09, 16.54], [-4.53, 7.82, 6.77], [-2.27, 5.05, 6.83], [-2.27, 5.34, 9.88], [-4.53, 7.4, 9.85], [-13.54, 3.0, 13.08], [-2.19, 4.97, 13.13], [-0.72, 4.83, 16.55], [-3.9, 6.54, 16.46], [-0.01, 3.03, 6.77], [-11.32, 5.05, 6.83], [-11.32, 5.34, 9.88], [-0.01, 2.61, 9.85], [-9.08, -1.81, 13.05], [-11.23, 4.97, 13.11], [-10.11, 4.84, 16.43], [-13.21, -3.09, 16.43], [-0.01, 7.82, 6.77], [-11.32, 0.26, 6.83], [-11.32, 0.55, 9.88], [-0.01, 7.4, 9.85], [-8.98, 2.95, 13.03], [-11.36, 0.19, 13.1], [-10.2, 1.6, 16.38], [-13.09, 3.03, 16.47], [-8.29, 1.59, 29.07], [-9.16, 3.2, 26.64], [-8.29, 1.61, 24.08], [-9.16, 3.2, 21.5], [-8.27, 1.6, 19.01], [-11.0, 3.19, 29.07], [-11.88, 4.8, 26.64], [-11.0, 3.21, 24.08], [-11.89, 4.8, 21.5], [-11.02, 3.2, 19.0], [-8.29, -1.6, 29.07], [-9.16, 0.01, 26.64], [-8.29, -1.59, 24.08], [-9.16, 0.0, 21.5], [-8.3, -1.59, 18.98], [-11.0, -0.0, 29.07], [-11.88, 1.6, 26.64], [-11.0, 0.01, 24.08], [-11.86, 1.61, 21.54], [-11.04, 0.03, 19.04], [-0.14, 6.39, 29.07], [-1.02, 7.99, 26.64], [-0.14, 6.4, 24.08], [-1.02, 8.02, 21.55], [-0.17, 6.38, 19.12], [-8.29, 4.79, 29.07], [-9.16, -3.19, 26.64], [-8.29, 4.8, 24.08], [-9.16, -3.19, 21.49], [-8.25, 4.8, 19.01], [-11.0, -3.2, 29.07], [-11.88, -1.59, 26.64], [-11.0, -3.18, 24.08], [-11.87, -1.59, 21.54], [-11.05, -3.19, 19.02], [-0.14, 3.19, 29.07], [-1.02, 4.8, 26.64], [-0.14, 3.21, 24.08], [-1.03, 4.8, 21.57], [-0.16, 3.22, 19.08], [-2.86, 4.79, 29.07], [-3.73, 6.39, 26.64], [-2.86, 4.8, 24.08], [-3.73, 6.38, 21.56], [-2.85, 4.8, 19.02], [-0.14, -0.0, 29.07], [-1.02, 1.6, 26.64], [-0.14, 0.01, 24.08], [-1.01, 1.59, 21.55], [-0.21, -0.0, 18.99], [-2.86, 1.59, 29.07], [-3.73, 3.2, 26.64], [-2.86, 1.61, 24.08], [-3.72, 3.21, 21.58], [-2.86, 1.64, 19.1], [-5.57, 3.19, 29.07], [-6.45, 4.8, 26.64], [-5.57, 3.21, 24.08], [-6.47, 4.81, 21.56], [-5.53, 3.2, 19.15], [-2.86, 7.98, 29.07], [-3.73, 0.01, 26.64], [-2.86, 8.0, 24.08], [-3.76, 0.01, 21.53], [-2.87, 7.94, 19.08], [-5.57, -0.0, 29.07], [-6.45, 1.6, 26.64], [-5.57, 0.01, 24.08], [-6.46, 1.58, 21.53], [-5.49, 0.01, 18.96], [-5.57, 6.39, 29.07], [-6.45, -1.59, 26.64], [-5.57, 6.4, 24.08], [-6.46, -1.57, 21.5], [-5.54, 6.37, 19.08]], "relaxed_positions_A": [[-9.06, 3.03, 6.77], [-6.79, 0.26, 6.83], [-6.79, 0.55, 9.88], [-9.05, 2.61, 9.85], [-4.48, 3.0, 13.05], [-6.8, 0.16, 13.08], [-7.31, -0.06, 16.49], [-7.03, 3.1, 16.57], [-9.06, -1.76, 6.77], [-6.79, 5.05, 6.83], [-6.79, 5.34, 9.88], [-9.05, -2.18, 9.85], [-4.52, 7.74, 13.06], [-6.77, 4.99, 13.04], [-7.08, 6.36, 16.5], [-10.4, -1.53, 16.5], [-4.53, 3.03, 6.77], [-2.27, 0.26, 6.83], [-2.27, 0.55, 9.88], [-4.53, 2.61, 9.85], [-13.55, -1.83, 13.01], [-2.28, 0.18, 13.09], [-2.64, 0.03, 16.62], [-3.85, 3.09, 16.64], [-4.53, 7.82, 6.77], [-2.27, 5.05, 6.83], [-2.27, 5.34, 9.88], [-4.53, 7.4, 9.85], [-13.55, 2.99, 13.05], [-2.22, 4.99, 13.06], [-0.74, 4.8, 16.65], [-3.87, 6.54, 16.59], [-0.01, 3.03, 6.77], [-11.32, 5.05, 6.83], [-11.32, 5.34, 9.88], [-0.01, 2.61, 9.85], [-9.08, -1.81, 13.01], [-11.26, 4.97, 13.07], [-10.02, 4.87, 16.53], [-13.22, -3.1, 16.56], [-0.01, 7.82, 6.77], [-11.32, 0.26, 6.83], [-11.32, 0.55, 9.88], [-0.01, 7.4, 9.85], [-9.0, 2.96, 13.01], [-11.33, 0.2, 13.04], [-10.28, 1.62, 16.49], [-13.19, 3.07, 16.58], [-8.28, 1.59, 29.1], [-9.15, 3.19, 26.67], [-8.28, 1.6, 24.11], [-9.15, 3.2, 21.52], [-8.28, 1.59, 19.07], [-10.99, 3.18, 29.1], [-11.87, 4.79, 26.67], [-10.99, 3.2, 24.11], [-11.88, 4.79, 21.53], [-11.02, 3.2, 19.08], [-8.28, -1.61, 29.1], [-9.15, -0.0, 26.67], [-8.28, -1.59, 24.11], [-9.17, -0.0, 21.52], [-8.3, -1.59, 19.05], [-10.99, -0.01, 29.1], [-11.87, 1.59, 26.67], [-10.99, 0.0, 24.11], [-11.85, 1.6, 21.58], [-11.07, 0.01, 19.1], [-0.14, 6.38, 29.1], [-1.01, 7.98, 26.67], [-0.14, 6.39, 24.11], [-1.02, 8.02, 21.59], [-0.16, 6.37, 19.19], [-8.28, 4.78, 29.1], [-9.15, -3.2, 26.67], [-8.28, 4.8, 24.11], [-9.15, -3.19, 21.52], [-8.24, 4.8, 19.08], [-10.99, -3.2, 29.1], [-11.87, -1.6, 26.67], [-10.99, -3.19, 24.11], [-11.86, -1.58, 21.58], [-11.03, -3.18, 19.1], [-0.14, 3.18, 29.1], [-1.01, 4.79, 26.67], [-0.14, 3.2, 24.11], [-1.03, 4.79, 21.61], [-0.16, 3.21, 19.18], [-2.85, 4.78, 29.1], [-3.73, 6.39, 26.67], [-2.85, 4.8, 24.11], [-3.72, 6.37, 21.6], [-2.83, 4.8, 19.12], [-0.14, -0.01, 29.1], [-1.01, 1.59, 26.67], [-0.14, 0.0, 24.11], [-1.0, 1.57, 21.59], [-0.2, -0.0, 19.08], [-2.85, 1.59, 29.1], [-3.73, 3.19, 26.67], [-2.85, 1.6, 24.11], [-3.71, 3.22, 21.62], [-2.85, 1.65, 19.19], [-5.57, 3.18, 29.1], [-6.44, 4.79, 26.67], [-5.56, 3.2, 24.11], [-6.47, 4.81, 21.61], [-5.54, 3.22, 19.22], [-2.85, 7.98, 29.1], [-3.73, -0.0, 26.67], [-2.85, 7.99, 24.11], [-3.78, 0.0, 21.56], [-2.86, 7.96, 19.16], [-5.57, -0.01, 29.1], [-6.44, 1.59, 26.67], [-5.56, 0.0, 24.11], [-6.45, 1.55, 21.53], [-5.51, 0.02, 18.98], [-5.57, 6.38, 29.1], [-6.44, -1.6, 26.67], [-5.56, 6.39, 24.11], [-6.45, -1.56, 21.51], [-5.55, 6.36, 19.16]], "largest_force_eV_per_A": 0.038}, "notes_on_the_results": {"warnings": ["Bi has few states at its Fermi level, which its faces, strain or doping can therefore move, and it's calculated without spin–orbit coupling. On this k-mesh its slab shows a gap of 0.15 eV, within which that level is unsure, and the standard errors allow half of it.", "The joined cell has rearranged, moving an atom of Bi in Bi by 2.1 Å, and another search could end elsewhere."]}, "run_times": ["structure search with the learned potential PET-MAD and D3 (123 atoms): 209 s on 16 vCPUs (AMD EPYC).", "r²SCAN+rVV10 relaxation of a slab in our DFT code, 3 runs (48 to 123 atoms): 48 to 530 s each on 16 vCPUs (AMD EPYC, Intel Xeon).", "r²SCAN+rVV10 single point of a slab in our DFT code (123 atoms): 773 s on 60 vCPUs (Intel Xeon).", "r²SCAN+rVV10 single point of a slab in our DFT code, 2 runs (48 to 75 atoms): 92 to 809 s each on 16 vCPUs (AMD EPYC, Intel Xeon)."]}